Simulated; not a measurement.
{"formula": "LaCu2InO4", "space_group": "P-3m1", "property": "effective masses", "method": {"name": "r²SCAN without spin–orbit coupling or phonons, as the bare bands' conductivity masses, averaged over each edge's carriers at 300 K", "program": "The DFT code and BoltzTraP2 26.3.1"}, "notes": ["A carrier's mass is the harmonic mean over directions.", "The distance to the next band is the least at one k-point, among the states within 0.1 eV of the edge.", "Spin–orbit coupling on its heavy atoms can change the masses markedly.", "The remaining notes are on the crystal's structure and ground state.", "r²SCAN binds monovalent Cu in oxides too weakly against divalent Cu and the metal, by about 0.1 eV for each Cu atom in our test against measurement. So it makes Cu₂O unstable against CuO and Cu, though the real one is stable.", "r²SCAN puts Cu's and Ag's filled d levels too high, so such a compound's gap is typically 0.8 to 1.5 eV too narrow, and can close."], "caution": "Some of these results are doubtful; see the notes after them.", "values": {"electron_mass_mₑ": 0.52, "electron_masses_by_direction_mₑ": {"in the ab plane": 0.37, "along c": 2.5}, "electron_density_of_states_mass_mₑ": 0.63, "effective_density_of_conduction_states_at_300_K_per_cm3": 1.3e+19, "conduction_bottom_at": "Γ", "distance_to_the_next_conduction_band_eV": 2.82, "hole_mass_mₑ": 3.3, "hole_masses_by_direction_mₑ": {"in the ab plane": 2.4, "along c": 19}, "hole_density_of_states_mass_mₑ": 13, "effective_density_of_valence_states_at_300_K_per_cm3": 1.1e+21, "valence_top_at": "H", "distance_to_the_next_valence_band_eV": 0.0}, "structure": {"cell": {"a": 3.607, "c": 11.379}, "sites": [["La", "1a", 0, 0, 0], ["Cu", "2d", "1/3", "2/3", 0.2604], ["In", "1b", 0, 0, 0.5], ["O", "2d", "1/3", "2/3", 0.1021], ["O", "2d", "1/3", "2/3", 0.4196]], "relaxed_in": "r²SCAN", "starting_structure": "a calculated one from the Open Quantum Materials Database"}, "ground_state": {"method": "r²SCAN", "program": "dft", "energy_above_hull_meV_per_atom": 131, "magnetic_order": "none"}, "notes_on_the_results": {"notes": ["Two bands meet at the valence top, to within 5 meV.", "The gap of these bands, 0.69 eV, is well under HSE06's with spin–orbit coupling, 1.58, so their edges may be other states than the real ones, or have other shapes."], "on_the_method": {"known_error": "We have no test on bands as narrow as its holes', whose masses depend strongly on the functional, and whose real carriers often hop as small polarons."}}, "run_times": {"this_property": ["r²SCAN single point with band energies, 2 runs (8 atoms, 225 k-points): 8 s (bands at 1 k-point) and 13 s (bands at 69 k-points) on 4 vCPUs (AMD EPYC).", "r²SCAN single point with band energies, 4 runs (8 atoms, 225 k-points): from 6 s (bands at 252 k-points) to 12 s (bands at 320 k-points) on 16 vCPUs (AMD EPYC), summing to 36 s.", "BoltzTraP2, band interpolation and Boltzmann transport (8 atoms, 7 bands, 569 irreducible k-points): 13 s on 4 vCPUs (AMD EPYC).", "Together these used 12 vCPU-minutes."]}}